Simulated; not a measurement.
{"defect": "a dangling bond on Ge, backed by two Ge and one O", "passivant": "Cl", "place": "0.6 Å into the Ge from interface 1, Ge(001) under SiO₂", "stack": "SiO₂ on Ge(001)", "series": ["one dangling bond's passivants (at H98, a dangling bond on Ge, backed by two Ge and one O) in a stack of SiO₂ on Ge(001), by the passivant", "Cl on the dangling bonds in a stack of SiO₂ on Ge(001)"], "model": "The clean cell has 201 atoms and is 11.4 × 11.4 Å in the plane. It repeats 17 Å of Ge and 12 Å of amorphous SiO₂, with no vacuum. In the plane the Ge has r²SCAN's lattice constant (a = 5.677 Å). The film is one small, fully bonded network of about 2.2 g/cm³, which stands in for the glass. The channel's atoms with one, two and three bonds to O number 2, 5 and 0 at interface 1, and 2, 6 and 0 at interface 2. The cell is one of 48 networks that were annealed by switching bonds under a model of springs, with four H atoms on chosen sorts of site. The learned potential PET-MAD relaxed the lowest, and r²SCAN chose among eight for a low energy, a clean gap, a small field in the channel and a usual density. The cell was aged until 47 anneals and pushes with PET-MAD proposed nothing that r²SCAN put 0.01 eV lower. r²SCAN then relaxed its atoms and its period. A real interface has many local structures, and this is only one.", "method": "Plane-wave PAW DFT in our DFT code, with waves that fade out about a cutoff of 510 eV and end at 561, the one k-point (¼, ¼, ¼) and 0.01 eV of Gaussian smearing. The meta-GGA r²SCAN and the screened hybrid HSE06 each relaxed all the atoms, at a fixed lattice. The learned potential PET-MAD, which knows no charge, relaxed 11 starts of the bare defect and 40 with the passivant, and proposed their forms. Rough neutral single points, and then the relaxed states' orbitals, suggested which charges could be stable with the Fermi level between about -1.6 and 2.5 eV on HSE06's scale below. No charge past ±4 was tried, nor past ±2 in a cell that differs from the clean one only by an O atom or an added H. r²SCAN relaxed the likeliest forms, and any that were built by rule, with the charge +1, 0 or −1 when bare and 0 with the passivant. In each charge that the passivated one held, it also relaxed any new form among the lowest two that another learned potential found from those forms and 32 or more distortions. For the passivated defect that search had two rounds, whose starts and forms are counted together, repeats included. The second had more and other distortions, and handed up to twice as many forms to r²SCAN. HSE06 relaxed the lowest of them, and further starts. Each charge's lowest state was then solved again with a free spin and a search for lower electronic states. A charge counts only if it stays at the defect, and its periodic images are removed by this study's own solution of Komsa and Pasquarello's model for layered dielectrics. The single points are only of the charges that HSE06 holds. So small a cell can't show a shallow level. A layer's band edges are calculated apart, in the same functional on a k-mesh, and lined up by the potential at its inner atoms. They are the bulk material's, and lack a thin layer's confinement, though a monolayer's are those of the lone sheet. A crystal's have r²SCAN's shift from spin–orbit coupling, which nothing else has, and a glass's lie in the tails of its bands. No energy has vibrations or temperature.", "known_errors": "Against 10 measured activation energies of H₂'s reaction with dangling bonds and of the H's loss, with zero-point terms, HSE06 was 0.35 eV off on average (16% of their size). That missed our marks, but beat predicting no change between like cases. The others' mean misses were: HISS 0.36 eV (17%), r²SCAN 0.39 eV (18%). At the Si and Ge of a channel, its barriers counted from H₂ in the gas were on average 0.33 eV too low (21%), and its energies to free an H atom 0.48 eV too high (18%). Some of the measured barriers count from H₂ dissolved in the oxide, which could move that first error by 0.1 eV (6%) either way. Those are all in Si, SiGe, SiC or SiO₂, and no other material's, passivant's or step's energy was checked. r²SCAN's anharmonic X–H stretches were on average 2.6% from 12 measured ones, some of them on free surfaces. That failed our check, as it did no better between like cases than predicting no change. Against 10 measured levels of dangling bonds at Si and SiC under SiO₂, HSE06 was 0.58 eV off on average (28% of the gap). That failed our check, as it did no better between like cases than predicting no change. On Si its +1/0 levels were on average 0.31 eV too low (28%), and its 0/−1 levels 0.13 eV too high (12%). On SiC those of a C adatom over a second-layer C, which may not be the measured centre, were 2.01 eV too high (62%). Against 46 measured levels of main-group defects in bulk crystals, placed in the middle of such stacks' channels, HSE06 gave a value for 43, and was 0.13 eV off on average (7% of the gap). That missed our marks, but beat predicting no change between like cases. Against 24 measured levels of transition metals placed likewise, HSE06 was 0.18 eV off on average (13% of the gap). That passed our check. Against 9 measured levels in insulators, which are less surely assigned, HSE06 gave a value for 7, and was 0.54 eV off on average (8% of the insulator's calculated gap), mostly too low. That missed our marks, but beat predicting no change between like cases. Against 36 measured valence offsets at insulators, HSE06 was 0.73 eV off on average (36% of their size), mostly too low. That missed our marks, but beat predicting no change between like cases. HSE06's isotropic hyperfine couplings were a median of 22% from 9 measured ones. That missed our marks, but beat predicting no change between like cases. A 4×4 k-mesh moved r²SCAN's formation energies of seven defects by up to 0.03 eV (about 1%) in a stack on Si that is 12 Å wide, and a Si vacancy's by 0.18 eV (about 5%) in one of 11 Å. The search for forms had one round unless the method says two, and it can miss a lower one, above all in a glass. After one round, a harder search put some charge over 0.1 eV lower in r²SCAN in 18 of 70 random defects, by 0.55 eV on average (19% of those formation energies) and up to 1.3. After two, a third round did so in 8 of 50 others, by 0.47 eV on average (23% of those formation energies) and up to 1.0. A state with fewer than two unpaired electrons had our DFT code's light search for lower electronic states, and its standard one lowered none of 180 such states. In 139 defects, VASP's r²SCAN levels on the same structures differed by 0.02 eV on average (0.8% of the first layer's HSE06 gap). In 73 cases drawn at random, a wider search from another seed found a passivated form over 0.1 eV lower in r²SCAN for 21, by up to 3.44 eV (74% of its binding energy). In 69 cases, VASP's r²SCAN binding energy on the same structures differed by 0.03 eV on average (0.5%).", "notes": ["The stack was built round an H atom at this site, so a larger passivant may have less room than one that was there as the insulator grew.", "In each charge the search preferred forms in which the passivant stays as a cap on that atom. One with other bonds can be lower.", "With the passivant: No other charge was run, as no form had an orbital at the defect that could take one in that range. This cell can't show a shallow level."], "conventions": "Edges, levels and orbitals count from each functional's own valence edge of Ge, where that layer comes nearest to the bare defect. A built-in field makes that edge vary with depth, which moves any energy that changes the charge. A binding energy is what it takes to remove the passivant, and a reaction energy is negative where passivation gives energy off. An energy at an edge or at mid-gap has the Fermi level there in Ge, and each defect in its lowest held charge. Atoms keep their numbers in the clean stack, added ones follow those, and z runs across the layers. Each near atom is at its periodic image nearest the defect, so a bond may cross the cell's edge. An IAO charge is an atom's charge in our DFT code's intrinsic atomic orbitals.", "band_edges_eV": {"HSE06": {"Ge": {"valence": 0.0, "conduction": 0.67}, "amorphous SiO₂": {"valence": -3.39, "conduction": 4.09}}, "HISS": {"Ge": {"valence": 0.0, "conduction": 0.93}, "amorphous SiO₂": {"valence": -3.91, "conduction": 4.63}}, "TASK": {"Ge": {"valence": 0.0, "conduction": 0.73}, "amorphous SiO₂": {"valence": -3.02, "conduction": 5.48}}, "r²SCAN": {"Ge": {"valence": 0.0, "conduction": 0.26}, "amorphous SiO₂": {"valence": -2.72, "conduction": 3.65}}, "G₀W₀ from HSE06, in the bulk crystal, on HSE06's scale, with no like correction to the defect's levels": {"known_error": "G₀W₀'s edges aren't shown to be better than the hybrids'.", "Ge": {"valence": -0.51, "conduction": 0.27}}}, "binding_energy_eV": {"against a free Cl atom": {"with both in charge 0": {"HSE06": 2.7, "HISS": 2.77, "r²SCAN": 2.84}, "at the valence edge": {"HSE06": 2.56, "HISS": 2.5, "r²SCAN": 2.65}, "at mid-gap": {"HSE06": 2.4, "HISS": 2.62, "r²SCAN": 2.52}, "at the conduction edge": {"HSE06": 2.07, "HISS": 2.15, "r²SCAN": 2.39}}}, "reaction_energy_at_mid-gap_eV": {"exchanging atoms with Cl₂ molecules": {"HSE06": -1.09, "HISS": -1.41, "r²SCAN": -1.23}, "from HCl, giving off 1/2 H₂": {"HSE06": -0.11, "HISS": -0.39, "r²SCAN": -0.26}}, "effect on the gap of Ge": {"bare, it has a deep level in the gap; with the passivant, it is neutral across the gap": ["HSE06", "HISS"], "bare, it has the charge −1 across the gap, as a fixed charge or an ionised acceptor; with the passivant, it is neutral across the gap": ["r²SCAN"]}, "lowest_held_charges_as_the_Fermi_level_rises_through_that_gap": {"bare": {"HSE06": ["+1", "−1"], "HISS": ["+1", "0", "−1"], "TASK": ["−1"], "r²SCAN": ["−1"]}, "passivated": {"HSE06": ["0"], "HISS": ["0"], "r²SCAN": ["0"]}}, "charge_transition_levels_eV": {"bare": {"+1/0, which are never the lowest together in HSE06": {"HSE06": 0.14, "HISS": 0.27, "TASK": -0.24, "r²SCAN": -0.15}, "+1/−1": {"HSE06": 0.08, "HISS": 0.29, "TASK": -0.16, "r²SCAN": -0.17}, "0/−1, which are never the lowest together in HSE06": {"HSE06": 0.03, "HISS": 0.31, "TASK": -0.08, "r²SCAN": -0.19}}, "passivated": "No deep level was found."}, "agreement_of_the_functionals": {"spread_of_the_binding_energy_at_mid-gap": "0.22 eV, or 9% of HSE06's binding energy", "all_give_the_reaction_with_the_elements_one_sign": true, "all_give_one_effect_on_the_gap": false}, "bare_at_mid-gap_in_HSE06": [{"charge": "−1", "net_spin_moment_mu_B": 0, "atoms": [{"atom": "Ge94", "bonds_angstrom": {"O173": 1.813, "Ge86": 2.557, "Ge85": 2.569}, "bond_angles_degrees": [90.0, 105.0, 107.0], "iao_charge": 0.37, "iao_charge_in_the_clean_stack": 0.61}], "largest_move_of_a_host_atom_angstrom": {"within 5 Å": 0.57, "beyond": 0.05}, "localised_orbitals": [{"eV": -0.37, "spin": "both", "filling": 1.0, "share_on_the_near_atoms": 0.56, "largest_shares": {"Ge94": 0.26, "Ge86": 0.11, "Ge85": 0.08, "Ge77": 0.04}}], "included_correction_for_periodic_images_eV": 0.03}], "passivated_in_HSE06": [{"charge": "0", "net_spin_moment_mu_B": 0, "atoms": [{"atom": "Cl202", "bonds_angstrom": {"Ge94": 2.166}, "iao_charge": -0.25}, {"atom": "Ge94", "bonds_angstrom": {"O173": 1.763, "Cl202": 2.166, "Ge86": 2.432, "Ge85": 2.464}, "bond_angles_degrees": [88.7, 89.3, 109.6, 116.6, 118.0, 128.3], "iao_charge": 0.75, "iao_charge_in_the_clean_stack": 0.61}], "new_bonds_angstrom": {"Ge94–Cl202": 2.17}, "largest_move_of_a_host_atom_angstrom": {"within 5 Å": 0.37, "beyond": 0.13}, "included_correction_for_periodic_images_eV": 0.0, "near_atoms_angstrom": {"Ge94": [-0.95, -0.44, -0.29], "Cl202": [0.95, 0.44, 0.29], "O173": [-1.39, -0.55, 1.42], "Ge86": [0.27, -2.05, -1.64], "Ge85": [-2.44, 0.89, -1.73], "Ge73": [1.74, -0.5, -2.97], "Si115": [-2.69, -1.33, 1.95], "O172": [1.47, 3.16, 1.1], "Ge81": [3.17, 1.06, -1.66], "Ge91": [2.24, 3.05, -0.5], "O147": [-3.06, -2.25, 0.68], "O137": [1.73, -3.2, 1.47], "O157": [3.06, 1.42, 2.08], "O167": [0.83, 1.87, 3.39], "O175": [-3.07, 2.45, 1.07], "Si129": [1.99, 2.54, 2.5], "O176": [4.22, -0.77, 1.17], "O189": [-3.84, -0.3, 2.35], "Si126": [4.0, 0.17, 2.46]}}], "run_times": ["r²SCAN relaxation in our DFT code, 11 runs (200 to 201 atoms): 65 to 598 s each on 16 vCPUs (AMD EPYC, AMD EPYC 9755, Intel Xeon, Intel Xeon 6975P-C).", "search of the defect's forms with the learned potential PET-MAD, 3 runs (200 to 201 atoms): 127 to 217 s each on 16 vCPUs (AMD EPYC).", "r²SCAN single point with a search for lower states in our DFT code, 5 runs (200 to 201 atoms): 143 to 401 s each on 16 vCPUs (AMD EPYC, AMD EPYC 9755, Intel Xeon).", "r²SCAN rough single points on the proposed forms in our DFT code, 2 runs (200 to 201 atoms): 70 to 302 s each on 16 vCPUs (AMD EPYC, Intel Xeon).", "HSE06 relaxation in our DFT code, 4 runs (200 to 201 atoms): 371 to 885 s each on 16 vCPUs (AMD EPYC, Intel Xeon).", "HSE06 single point with a search for lower states in our DFT code (201 atoms): 45 s on one H200.", "HSE06 relaxation in our DFT code (200 atoms): 781 s on 32 vCPUs (Intel Xeon).", "HSE06 single point with a search for lower states in our DFT code, 3 runs (200 atoms): 40 to 48 s each on one H100.", "HISS single point with a search for lower states in our DFT code, 2 runs (200 atoms): 1,127 to 1,466 s each on 32 vCPUs (AMD EPYC, Intel Xeon).", "HISS single point with a search for lower states in our DFT code (201 atoms): 64 s on one H200.", "HISS single point with a search for lower states in our DFT code, 2 runs (200 to 201 atoms): 54 to 88 s each on one H100.", "TASK single point with a search for lower states in our DFT code, 4 runs (200 to 201 atoms): 155 to 486 s each on 16 vCPUs (AMD EPYC, AMD EPYC 9755, Intel Xeon).", "relaxations with a learned potential, and not DFT, 2 runs (201 atoms): 3 to 9 s each on one shared H100.", "HSE06 single point with a search for lower states in our DFT code (201 atoms): 936 s on 32 vCPUs (Intel Xeon)."]}